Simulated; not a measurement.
{"formula": "LiGeF3", "space_group": "R-3", "property": "electric field gradients and quadrupole couplings", "method": {"name": "r²SCAN+rVV10", "program": "dft", "known_error": "In our tests on 74 crystals, 83 quadrupole couplings of various elements lay typically 10% from the measured ones, and within 25% four times in five, though small ones can be far off."}, "notes": ["The gradients are for atoms at rest. Vzz is the tensor's principal value of largest size. A coupling is the size of eQVzz/h, for the isotope's tabulated quadrupole moment Q (Stone, IAEA, INDC(NDS)-0833, 2021).", "The remaining notes are on the crystal's structure and ground state.", "The gap of a halide in r²SCAN+rVV10 is typically 25 to 35% too narrow, by our tests."], "structure": {"cell": {"a": 4.804, "c": 20.384}, "sites": [["Li", "6c", 0, 0, 0.167], ["Ge", "6c", 0, 0, 0.3934], ["F", "18f", 0.0014, 0.3213, 0.5557]], "relaxed_in": "r²SCAN+rVV10", "starting_structure": "a calculated one from the Alexandria database"}, "values": {"sites": {"Li": {"Vzz_1e21_V_per_m2": -0.049, "asymmetry": 0.0, "Vzz_axis": "along c", "isotope": "7Li", "quadrupole_coupling_size_MHz": 0.047, "highest_NQR_line_MHz": 0.024}, "Ge": {"Vzz_1e21_V_per_m2": -18.0, "asymmetry": 0.0, "isotope": "73Ge", "quadrupole_coupling_size_MHz": 85.1, "highest_NQR_line_MHz": 14.2}, "F": {"Vzz_1e21_V_per_m2": 10.8, "asymmetry": 0.23}}}, "ground_state": {"method": "r²SCAN+rVV10", "program": "dft", "energy_above_hull_meV_per_atom": 66, "magnetic_order": "none"}, "run_times": {"this_property": ["r²SCAN+rVV10 single point with electric field gradients (10 atoms, 320 k-points): 11 s on 4 vCPUs (AMD EPYC)."]}}